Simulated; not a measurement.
{"formula": "SrAu2", "space_group": "Imma", "property": "optical response and colour of a metal", "method": {"name": "r²SCAN", "program": "dft", "known_error": "In our tests on 21 metals, its reflectance near 633 nm missed the measured one by 4 percentage points in the median, but by 19 to 28 in copper, TiN and AuAl₂, and in an earlier test by 38 in VN."}, "notes": ["The spectrum is that of independent particles, without local fields or spin–orbit coupling. The free electrons' damping isn't calculated, but taken as 0.1 eV. The transitions between bands are smeared by 0.1 eV, and their lifetimes, which would smooth peaks and dips, are left out.", "A reflectance is a flat surface's at normal incidence, and the colour is that of its mirror reflection in daylight. They and ε are means over polarisations. The film is free-standing and has that mean ε, and the sunlight is AM1.5G. The sphere is far smaller than the wavelength, and a value for a range is a mean over photon energy. The dip is the lowest clear local minimum from 390 to 750 nm, and its place is only rough.", "r²SCAN puts the filled d bands of Au too high, so any transitions from them begin too low, in a true metal by some tenths of an eV.", "The lowest plasmon is taken as the first energy at which ε₁ rises through zero with an ε₂ under 2, or under 5 if that zero is sharp. The strongest peak of energy loss can lie far higher."], "values": {"unscreened_plasma_energy_of_free_electrons_eV": 4.73, "least_unscreened_plasma_energy_over_polarisations_eV": 3.92, "polarisation_of_plasmon_and_onset": "along a", "lowest_plasmon_eV": 7.24, "interband_onset_eV": null, "reflectance_percent": {"450 nm": 48, "550 nm": 49, "633 nm": 41, "650 nm": 40}, "permittivity_at_633_nm": {"ε1": 2.4, "ε2": 13}, "dip_in_reflectance": {"wavelength_nm": 730, "reflectance_percent": 35}, "interband_ε2": {"0.5 eV": 42, "0.75 eV": 20, "1 eV": 10, "1.25 eV": 6.9, "1.5 eV": 6.9, "2 eV": 13, "3 eV": 7.6, "5 eV": 5.1}, "colour_CIELAB": {"L*": 75, "a*": -7, "b*": 1, "C*": 7}, "sunlight_absorbed_by_an_opaque_piece_percent": 46, "daylight_through_a_10_nm_film_percent": 35, "width_of_hyperbolic_range_eV": 0.0, "absorption_of_a_small_sphere_in_water_um2_per_um3": {"400 to 700 nm": 22, "700 to 1350 nm": 13}, "mean_interband_ε2_from_800_to_2500_nm": 15}, "structure": {"cell": {"a": 4.76, "b": 7.555, "c": 8.248}, "sites": [["Sr", "4e", 0, 0.25, 0.0363], ["Au", "8h", 0, 0.0416, 0.6638]], "relaxed_in": "r²SCAN", "starting_structure": "a measured one from the Crystallography Open Database"}, "ground_state": {"method": "r²SCAN", "program": "dft", "energy_above_hull_meV_per_atom": 0, "magnetic_order": "none"}, "notes_on_the_results": {"notes": ["The free electrons' plasma energy is 4.73 eV (5.2 along a, 3.9 along b and 4.9 along c). The plasmon is given for light polarised along a, where the crystal conducts best. That polarisation's ε₁ first rises through zero at 1.64 eV, but with an ε₂ of 9.2 that is too damped to count as a plasmon. The lowest zero that is sharp, or has little loss, is the plasmon at 7.24 eV. By axis, the lowest plasmons are: 7.24 eV (a zero at 1.64 eV is too damped) along a, none under 8 eV (a zero at 1.58 eV is too damped) along b and none under 8 eV (a zero at 1.41 eV is too damped) along c.", "Up to 8 eV, the mean ε₂ of the transitions between bands has a local peak of 14 at 2.1 eV. For light polarised along a, the ε₂ of the transitions between bands is already over 1 at 0.3 eV, the lowest energy that is looked at, so no onset is given. A clear window, in which it stays under 1 just above the plasmon, is looked for only where the plasmon lies under 5 eV.", "At 633 nm, by axis, ε is 2.7 + 17i along a, 5.8 + 3.1i along b and −1.3 + 19i along c. Depending on the polarisation, it reflects 49% along a, 21% along b and 54% along c, a contrast of 34 points by the unrounded values.", "Between 0.5 and 5 eV, a small sphere of it in water absorbs with its most prominent peak at 1.42 eV, where its cross-section for each volume is 22 μm² per μm³ and ε is −2.7 + 4.0i for the polarisation that absorbs most. By 5 eV that cross-section has risen further, to 89. The sphere's plasmon needs ε₁ near −3.5 and a small ε₂.", "From 1.85 eV to 3.76 eV, ε₁ is negative for one polarisation and positive for another, and that is the widest of several such stretches. But to count as hyperbolic it has to be larger in size than ε₂ in both, and no such range is 0.05 eV wide. Within that stretch it comes nearest at 2.56 eV, where ε is −5.7 + 8.3i along a, 7.4 + 11i along b and −6.5 + 9.7i along c."]}, "run_times": {"this_property": ["r²SCAN single point with independent-particle optics (6 atoms, 500 k-points, 52 empty bands): 26 min on 4 vCPUs (Intel Xeon)."]}}